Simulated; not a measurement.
{"formula": "Co2Ir", "space_group": "Immm", "property": "optical response and colour of a metal", "method": {"name": "r²SCAN", "program": "dft", "known_error": "In our tests on 21 metals, its reflectance near 633 nm missed the measured one by 4 percentage points in the median, but by 19 to 28 in copper, TiN and AuAl₂, and in an earlier test by 38 in VN."}, "notes": ["The spectrum is that of independent particles, without local fields or spin–orbit coupling. The free electrons' damping isn't calculated, but taken as 0.1 eV. The transitions between bands are smeared by 0.1 eV, and their lifetimes, which would smooth peaks and dips, are left out.", "A reflectance is a flat surface's at normal incidence, and the colour is that of its mirror reflection in daylight. They and ε are means over polarisations. The film is free-standing and has that mean ε, and the sunlight is AM1.5G. The sphere is far smaller than the wavelength, and a value for a range is a mean over photon energy.", "These are the figures of the magnetic order that is given, and can change much with that order. The plasma energy and colour can be far off if the moments are false.", "The lowest plasmon is taken as the first energy at which ε₁ rises through zero with an ε₂ under 2, or under 5 if that zero is sharp. The strongest peak of energy loss can lie far higher. Over 8 eV ε₁ often grazes zero, so the plasmon can be many eV wide, and another zero could have counted. Its energy hasn't been tested against measurement.", "The remaining notes are on the crystal's structure and ground state.", "r²SCAN puts the magnetic metals Cr, Fe and Co too low in energy beside many of their compounds, so one that has been made can seem unstable, most of all where that element is among its competing phases.", "The magnetic orders were compared without spin–orbit coupling, which is strong on Ir, and can change which is lowest.", "r²SCAN can give a metal moments that are too large, or that the real one lacks, and can choose the wrong order."], "caution": "The crystal's structure or ground state is in some doubt; see the notes after the results.", "structure": {"cell": {"a": 2.65, "b": 3.601, "c": 7.781}, "sites": [["Co", "4i", 0, 0, 0.3313], ["Ir", "2a", 0, 0, 0]], "relaxed_in": "r²SCAN", "starting_structure": "a calculated one from the Alexandria database"}, "values": {"unscreened_plasma_energy_of_free_electrons_eV": 6.48, "least_unscreened_plasma_energy_over_polarisations_eV": 6.05, "polarisation_of_plasmon_and_onset": "along a", "lowest_plasmon_eV": 20.4, "interband_onset_eV": null, "reflectance_percent": {"450 nm": 61, "550 nm": 64, "633 nm": 65, "650 nm": 65}, "permittivity_at_633_nm": {"ε1": -8.3, "ε2": 28}, "interband_ε2": {"0.5 eV": 75, "0.75 eV": 56, "1 eV": 40, "1.25 eV": 37, "1.5 eV": 34, "2 eV": 27, "3 eV": 17, "5 eV": 6.6}, "plasmonic_quality_−ε1/ε2_at_633_nm": 0.3, "colour_CIELAB": {"L*": 84, "a*": 0, "b*": 2, "C*": 2}, "sunlight_absorbed_by_an_opaque_piece_percent": 31, "daylight_through_a_10_nm_film_percent": 16, "width_of_hyperbolic_range_eV": 0.0, "absorption_of_a_small_sphere_in_water_um2_per_um3": {"400 to 700 nm": 12, "700 to 1350 nm": 3.6}, "mean_interband_ε2_from_800_to_2500_nm": 46}, "ground_state": {"method": "r²SCAN", "program": "dft", "energy_above_hull_meV_per_atom": 54, "magnetic_order": "ferromagnetic"}, "notes_on_the_results": {"notes": ["The free electrons' plasma energy is 6.48 eV (7.0 along a, 6.3 along b and 6.1 along c). The plasmon is given for light polarised along a, where the crystal conducts best. That polarisation's ε₁ first rises through zero at 7.86 eV, but with an ε₂ of 3.2 that is too damped to count as a plasmon. With such a loss a zero counts only if its width is under a fifth of its energy, and this one's width is 1.95 eV. The lowest zero that is sharp, or has little loss, is the plasmon at 20.40 eV.", "For light polarised along a, the ε₂ of the transitions between bands is already over 1 at 0.3 eV, the lowest energy that is looked at, so no onset is given. A clear window, in which it stays under 1 just above the plasmon, is looked for only where the plasmon lies under 5 eV.", "At 633 nm, depending on the polarisation, it reflects 64% along a, 66% along b and 65% along c, a contrast of 2 points.", "The absorption of a small sphere of it in water has no strong, clear peak between 0.5 and 5 eV, but rises to 77 μm² per μm³ by 5 eV. The sphere's plasmon needs ε₁ near −3.5 and a small ε₂.", "From 7.86 eV to 8 eV, the highest that is looked at, ε₁ is negative for one polarisation and positive for another. But to count as hyperbolic it has to be larger in size than ε₂ in both, and no such range is 0.05 eV wide. Within that stretch it comes nearest at 7.97 eV, where ε is 0.31 + 3.5i along a, 0.05 + 3.4i along b and −0.31 + 3.3i along c.", "The remaining notes are on the crystal's structure and ground state.", "Another structure of this formula, one from Alexandria in space group Cm, lies 33 meV per atom below the crystal."]}, "run_times": {"this_property": ["r²SCAN single point with independent-particle optics (3 atoms, 6,000 k-points, 58 bands, k·p interpolation between the k-points, spin-polarised): 60 s on 16 vCPUs (AMD EPYC)."]}}